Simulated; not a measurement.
{"material": "amorphous Zr₆₁Si₂₀Ta₁₉ oxide", "family": "optical oxide films and glasses", "design": {"base": "Zr", "second": "Si", "second_percent": 20, "third": "Ta", "third_percent": 19, "fourth": null, "fourth_percent": 0}, "nominal_atomic_percent": {"O": 67.69, "Si": 6.46, "Ta": 6.14, "Zr": 19.71}, "method": "One cell of this glass, which learned potentials quenched from the melt and DFT then relaxed. One cell's values scatter about the glass's. Springs kept the hot anions from pairing. So fast a quench leaves more disorder than a real glass has, and the composition may really crystallise or unmix. VASP then calculated the cells in r²SCAN+rVV10 at one k-point, without spin. A cell counts as relaxed if no force is over 0.15 eV/Å. A learned potential proposes how the ions follow a strain or a field, and directions in which it slides are pinned. That can leave one cell's modulus a fifth too high. The moduli are Voigt's averages, an upper bound. Neighbours are counted within 1.32 times the cation's usual distance to its three nearest anions, and their means are over the cations. The mean bond length averages each kind of bond's median. The formation energy is from the elements' crystals and molecules, whose runs had their own cutoff and k-meshes, with no correction. The electrons' responses are plain r²SCAN's. The spectrum is of independent electrons on a finer mesh, with the empty bands raised by HSE06's shift. Tauc's line is fitted where α is 30,000 to 200,000 per cm, and no gap is given where it ends well below the cells' lowest transitions. The index is at 633 nm, from ε∞ in a finite field, with that spectrum's dispersion.", "check_against_measurements": {"summary": "Against measurements on dense films and bulk glasses of oxides and oxynitrides, this method's mean error, and its root-mean-square error in a change, were: density 1% low and 5% (45 cases); Young's modulus 18% low and 21% (29 cases); index 1% high and 3% (34 cases); dielectric constant κ 3% low and 37% (76 cases); Tauc gap 13% low and 23% (31 cases, and 1 with no value). Over amorphous materials of all sorts, they were 1% high and 2% for 50 bond lengths, and 1% high and 13% for 53 coordination numbers. No formation energy or thermal conductivity was compared.", "properties": {"density": {"bar": "met", "least_change_taken_as_resolved": "12%"}, "Young's modulus": {"bar": "missed, with an error in a change of 21% (23% among films), against a bar of 11% and 64% for predicting no change", "least_change_taken_as_resolved": "26%"}, "refractive index": {"bar": "missed, with an error in a change of 4.1% among films, against a bar of 3.5% and 19% for predicting no change", "least_change_taken_as_resolved": "7%"}, "dielectric constant κ": {"bar": "missed, with an error in a change of 37% (45% among films), against a bar of 15% and 90% for predicting no change", "least_change_taken_as_resolved": "57%"}, "Tauc gap": {"bar": "missed, with an error in a change of 23%, against a bar of 9% and 39% for predicting no change", "least_change_taken_as_resolved": "26%"}, "mean bond length": {"bar": "missed, with an error in a change of 2.7% among films, against a bar of 2% and 22% for predicting no change", "least_change_taken_as_resolved": "4%"}, "mean coordination number": {"bar": "missed, with an error in a change of 13% (15% among films), against a bar of 10% and 69% for predicting no change", "least_change_taken_as_resolved": "17%"}}}, "known_limit": "In the comparison with measurements, five of nine films with much La or Zr had a calculated κ of 1.6 to 1.8 times the measured one, though two of LaLuO₃ had a third too little. So a rise in κ that comes from adding either may not be real.", "atoms_in_the_cell": {"O": 65, "Si": 6, "Ta": 6, "Zr": 19}, "density_g_per_cm3": 5.283, "youngs_modulus_gpa": 104.351, "mean_coordination": 5.742, "mean_bond_length_angstrom": 2.034, "formation_energy_ev_per_atom": -3.376, "bulk_modulus_gpa": 74.606, "shear_modulus_gpa": 41.184, "failures": [], "structure_from_the_learned_potential": {"cubic_cell_side_angstrom": 10.828, "positions_angstrom": {"O": [[5.816, 9.132, 5.391], [4.883, 6.718, 6.473], [6.19, 0.62, 0.81], [6.5, 4.109, 7.446], [5.972, 5.167, 4.148], [1.903, 2.758, 7.764], [0.928, 6.754, 4.339], [6.246, 7.652, 2.646], [0.524, 10.362, 8.587], [8.523, 5.833, 3.527], [2.09, 5.118, 2.576], [0.527, 3.098, 1.989], [6.043, 2.201, 3.819], [1.274, 1.452, 3.977], [2.434, 8.914, 5.877], [3.844, 5.741, 9.164], [3.367, 0.68, 8.534], [8.07, 9.928, 1.864], [9.802, 2.601, 4.182], [5.686, 10.616, 3.047], [6.777, 1.942, 9.03], [9.941, 0.802, 6.174], [4.426, 9.441, 0.981], [2.016, 7.747, 2.112], [1.832, 0.495, 6.454], [6.775, 10.192, 7.95], [0.148, 5.423, 0.815], [0.304, 9.83, 0.977], [9.967, 7.402, 10.158], [8.266, 7.918, 8.187], [2.208, 5.782, 6.686], [5.085, 4.402, 2.081], [2.271, 4.012, 0.163], [9.104, 10.164, 9.572], [10.306, 7.662, 6.414], [5.549, 1.61, 6.711], [3.933, 0.535, 5.127], [4.135, 6.656, 0.715], [2.585, 0.674, 0.453], [3.925, 3.64, 5.581], [0.613, 1.821, 9.832], [8.449, 6.246, 0.901], [9.409, 5.174, 6.096], [7.977, 2.6, 6.025], [6.015, 7.028, 8.902], [10.218, 7.666, 2.049], [3.532, 6.792, 4.025], [0.591, 9.66, 4.065], [7.787, 3.318, 2.045], [8.574, 5.097, 8.843], [7.278, 7.025, 5.806], [8.905, 8.551, 4.296], [2.939, 10.442, 2.849], [2.65, 8.861, 10.007], [9.782, 2.883, 7.928], [4.355, 2.533, 0.157], [3.574, 2.445, 2.866], [8.531, 1.328, 0.218], [8.029, 0.632, 4.283], [10.01, 0.902, 2.285], [1.277, 7.961, 8.031], [6.41, 5.228, 0.041], [4.389, 8.831, 8.118], [4.364, 3.152, 8.324], [6.557, 8.846, 10.651]], "Si": [[8.961, 1.633, 5.215], [1.267, 4.404, 1.367], [0.05, 2.052, 3.108], [5.915, 2.668, 7.92], [2.139, 6.609, 3.222], [10.012, 6.697, 0.824]], "Ta": [[1.366, 7.34, 6.152], [8.928, 6.811, 5.024], [8.539, 4.054, 7.258], [6.242, 9.275, 1.716], [2.08, 10.635, 4.529], [4.787, 3.535, 3.812]], "Zr": [[2.695, 2.185, 9.829], [3.435, 1.853, 6.717], [2.28, 9.392, 1.098], [7.212, 0.115, 9.765], [7.712, 1.362, 2.132], [4.222, 1.033, 1.593], [2.568, 9.65, 8.022], [9.852, 9.42, 2.812], [10.139, 8.582, 8.504], [5.426, 7.076, 4.546], [7.11, 5.139, 2.131], [4.511, 7.894, 10.072], [4.435, 4.783, 0.134], [6.343, 8.344, 7.346], [0.328, 1.442, 7.689], [7.75, 6.549, 9.775], [4.023, 5.181, 7.302], [10.317, 0.5, 10.775], [5.974, 0.273, 5.053]]}}, "structure_relaxed_by_dft": {"cubic_cell_side_angstrom": 10.818, "positions_angstrom": {"O": [[5.866, 9.194, 5.316], [4.823, 6.933, 6.383], [6.24, 0.481, 0.55], [6.365, 4.235, 7.238], [5.942, 5.222, 4.145], [1.891, 2.737, 7.814], [0.893, 6.68, 4.411], [6.273, 7.714, 2.646], [0.54, 10.349, 8.666], [8.508, 5.797, 3.517], [2.064, 5.079, 2.609], [0.457, 3.097, 2.013], [6.015, 2.339, 4.127], [1.316, 1.413, 3.933], [2.449, 8.904, 5.91], [3.752, 5.789, 9.268], [3.372, 0.687, 8.533], [8.128, 9.879, 1.745], [9.839, 2.571, 4.254], [5.875, 0.024, 2.895], [7.003, 2.263, 8.843], [9.895, 0.727, 6.225], [4.467, 9.459, 0.978], [1.892, 7.719, 2.165], [1.812, 0.514, 6.448], [6.721, 10.287, 7.906], [0.201, 5.433, 0.762], [0.351, 9.784, 0.994], [9.891, 7.388, 10.119], [8.168, 7.97, 8.192], [2.387, 5.835, 6.77], [5.081, 4.397, 2.115], [2.267, 3.94, 0.228], [9.069, 10.214, 9.488], [10.286, 7.57, 6.46], [5.491, 1.629, 6.754], [3.938, 0.533, 5.148], [3.99, 6.677, 0.81], [2.597, 0.641, 0.468], [3.867, 3.707, 5.647], [0.624, 1.817, 9.854], [8.457, 6.044, 0.824], [9.37, 5.111, 6.077], [7.94, 2.516, 6.073], [5.91, 6.81, 8.646], [10.102, 7.615, 2.004], [3.503, 6.792, 4.005], [0.626, 9.613, 4.065], [7.662, 3.213, 2.073], [8.434, 5.081, 8.807], [7.275, 7.036, 5.778], [8.934, 8.528, 4.301], [3.014, 10.368, 2.875], [2.669, 8.808, 10.021], [9.828, 2.917, 7.9], [4.398, 2.507, 0.157], [3.68, 2.386, 2.877], [8.606, 1.382, 0.194], [8.047, 0.636, 4.251], [10.001, 0.862, 2.311], [1.251, 7.972, 8.046], [6.276, 5.317, 0.054], [4.418, 8.859, 8.171], [4.367, 3.209, 8.358], [6.531, 8.386, 10.669]], "Si": [[8.961, 1.591, 5.242], [1.233, 4.377, 1.392], [0.048, 2.018, 3.132], [5.884, 2.789, 7.828], [2.083, 6.577, 3.264], [9.968, 6.638, 0.772]], "Ta": [[1.42, 7.296, 6.21], [8.937, 6.786, 5.028], [8.499, 4.02, 7.256], [6.295, 9.229, 1.57], [2.118, 10.594, 4.544], [4.734, 3.59, 3.9]], "Zr": [[2.7, 2.165, 9.839], [3.395, 1.911, 6.71], [2.322, 9.32, 1.138], [7.286, 0.407, 9.573], [7.735, 1.251, 2.076], [4.278, 0.991, 1.55], [2.582, 9.65, 8.067], [9.88, 9.376, 2.803], [10.084, 8.567, 8.471], [5.409, 7.14, 4.489], [7.109, 5.086, 2.144], [4.471, 7.728, 10.03], [4.333, 4.785, 0.282], [6.307, 8.394, 7.284], [0.321, 1.427, 7.708], [7.629, 6.562, 9.753], [4.292, 5.346, 7.423], [10.358, 0.443, 10.749], [5.988, 0.368, 5.049]]}}, "run_times": ["melt and quench on the learned potential PET-MAD-S 1.6 (with VASP's single points, to correct its pressure), 6 runs (96 to 102 atoms): 4,011 to 5,627 s each on 4 vCPUs (AMD EPYC, Intel Xeon).", "r²SCAN+rVV10 relaxation in VASP, 6 runs (96 to 102 atoms): 279 to 871 s each on 16 vCPUs (AMD EPYC, Intel Xeon).", "r²SCAN response to a field in VASP, 4 runs (99 to 102 atoms): 972 to 2,328 s each on 16 vCPUs (AMD EPYC, Intel Xeon).", "r²SCAN+rVV10 force constants in VASP, 4 runs (99 to 102 atoms): 443 to 729 s each on 16 vCPUs (AMD EPYC, Intel Xeon).", "r²SCAN+rVV10 elastic constants in VASP, 6 runs (96 to 102 atoms): 641 to 1,389 s each on 16 vCPUs (AMD EPYC, Intel Xeon).", "HSE06 levels in VASP, 4 runs (99 to 102 atoms): 167 to 267 s each on 16 vCPUs (AMD EPYC, Intel Xeon).", "r²SCAN optical spectrum in VASP, 4 runs (99 to 102 atoms): 352 to 960 s each on 16 vCPUs (AMD EPYC, Intel Xeon).", "r²SCAN response to a field in VASP (again, by damped steps, as the Born charges had missed their sum rule) (99 atoms): 1,782 s on 16 vCPUs (Intel Xeon)."]}